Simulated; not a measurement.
{"formula": "Ag2Sc2HfS6", "space_group": "P-31m", "property": "band gap", "method": {"name": "HSE06, without phonons or spin–orbit coupling, but for the values that name the coupling", "program": "dft", "known_error": "In our tests on nine compounds of Cu with an early transition metal, HSE06 was usually too wide, by 0.3 eV on average, and in two such oxides of Ag it was within 0.25."}, "notes": ["HSE06's band edges were sought on its k-mesh, at points where the ground state's bands lie at or near their edges, and where its own levels pointed to a narrower gap. So a place that symmetry doesn't fix is usually taken from those bands, and is only rough.", "The change that spin–orbit coupling makes to the gap is from HSE06 made self-consistent with it.", "Coordinates of k are in the reciprocal axes of the conventional cell."], "structure": {"cell": {"a": 6.383, "c": 6.392}, "sites": [["Ag", "2c", "1/3", "2/3", 0], ["Sc", "2d", "1/3", "2/3", 0.5], ["Hf", "1b", 0, 0, 0.5], ["S", "6k", 0.3283, 0, 0.2735]], "relaxed_in": "r²SCAN", "starting_structure": "a calculated one from the Alexandria database"}, "values": {"band_gap_eV": 1.86, "gap_type": "indirect", "valence_top_at": "A", "conduction_bottom_at": "L", "least_direct_gap_eV": 2.29, "least_direct_gap_at": "near k = (0.4, 0.19, 0.2)", "band_gap_with_spin_orbit_eV": 1.82, "least_direct_gap_with_spin_orbit_eV": 2.29}, "ground_state": {"method": "r²SCAN", "program": "dft", "energy_above_hull_meV_per_atom": 20, "band_gap_eV": 1.26, "band_gap_with_spin_orbit_eV": 1.24, "magnetic_order": "none"}, "notes_on_the_results": {"notes": ["The remaining notes are on the crystal's structure and ground state.", "The crystal's relaxation began in space group C2/m with 11 atoms in the primitive cell, and ended within 0.03 Å of the higher symmetry of space group P-31m."]}, "run_times": {"this_property": ["HSE06 single point with band energies, 2 runs (11 atoms): 38 s (3×3×3 k-mesh, bands at 3 k-points) and 2.5 min (81 k-points, bands at 8 k-points) on 16 vCPUs (Intel Xeon).", "HSE06+SOC single point with band energies (11 atoms, 3×3×3 k-mesh, bands at 3 k-points): 5.5 min on 16 vCPUs (AMD EPYC).", "Together these used 2.3 vCPU-hours."]}}